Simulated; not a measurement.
{"material": "amorphous SiO₂/largely crystalline HfO₂ with an oxide layer of 75% Ti and 25% Tc", "family": "dipole layers between amorphous silica and largely crystalline hafnia", "design": {"dopant": "Tc", "codopant": "Ti", "share": 75}, "added_cations_1e14_per_cm2": {"Tc": 1.81, "Ti": 5.44}, "method": "Learned potentials made this structure. NEP89 quenched the two films, and PET-MAD relaxed them, and then, with every mass set to 25 u, melted the middle of the stack at 5000 K, held it at 3200 K for 4.5 ps, cooled it to 1400 K in 9 ps and then to 100 K, and relaxed it. r²SCAN at 500 eV (PAW, Γ point, dipole correction) then relaxed it for up to 12 steps, towards 0.12 eV/Å. Atoms tagged 0 stayed where the potentials put them, and those tagged 2 moved as one body. The undoped stacks' and crystalline oxides' values were calculated beforehand in the DFT code, with the same PAW files. A threshold shift is the vacuum step of a blank, which is the same stack with a layer of HfO₂, less this stack's. In trials with Tc alone, no chain of bonds joined the silica to the hafnia in 8 of 11 cells. The shift of such a cell is that of two separate faces with the oxide between them, and not of a bonded gate stack.", "check_against_measurements": "This method missed its check: for six elements, differences between mean shifts were 0.32 V off, where 0.25 was allowed and predicting no change gives 0.44. That supports a large change's direction, and not its size. The other quantities are unchecked. No measured shift was compared for Tc. Measured with Ti alone, in other stacks: about +0.25 V for 1 nm of its oxide (Maeng et al., Applied Physics Letters 96, 082905, 2010).", "limits": "There is no silicon channel, gate metal or fixed charge, and the layer was put at the interface by hand. The potentials have no explicit long-range electrostatics. PET-MAD's energies favour large dipoles more than r²SCAN's do, so it probably exaggerates differences between layers. The slab's free faces can set its gap. The melt's height is fixed by an assumed volume for each oxide, which the added thickness mostly repeats.", "note": "This is one small glass. Its step scatters from glass to glass by 0.6 to 1.2 V, depending on the layer, so only the mean of many is a prediction. A state's shares are as the DFT code divides it among the atoms, and another division would give other shares.", "zero_of_the_shifts": "The blank only adds HfO₂ to HfO₂, which should shift nothing, yet its vacuum step lies 0.26 ± 0.05 V from that of the stack with no layer, for an unknown cause. So the zero of these shifts is unsure by about that much, and those from the blank were mostly more negative than the measured ones.", "threshold_shift_of_all_cells_V": {"mean": -0.349, "standard_error": 0.079, "cells": 114, "mean_from_the_stack_with_no_layer": -0.101}, "r2SCAN": {"vacuum_step_hafnia_less_silica_eV": -2.609, "slab_gap_eV": 0.646, "highest_filled_state_shares": {"O": 0.95, "Si": 0.04, "Hf": 0.01, "Tc": 0.0, "Ti": 0.0}, "lowest_empty_state_shares": {"O": 0.47, "Si": 0.0, "Hf": 0.03, "Tc": 0.5, "Ti": 0.01}, "threshold_shift_V": 1.27, "largest_force_left_eV_per_angstrom": 0.082, "dopants": {"Tc": {"effective_coordination_number": 4.54, "oxygen_bond_angstrom": 1.793, "share_of_its_oxygens_on_Si": 0.0, "share_of_its_oxygens_on_Hf": 0.55}, "Ti": {"effective_coordination_number": 4.62, "oxygen_bond_angstrom": 1.89, "share_of_its_oxygens_on_Si": 0.29, "share_of_its_oxygens_on_Hf": 0.58}}, "Si_O_Si_bridges": 41, "oxygens_on_one_Si": 14, "O_O_bonds": 0}, "structure_from_the_learned_potentials": {"cell_angstrom": [10.5, 10.5, 30.0], "elements": "O Si O O O O Si O O O Si O O O Si O O Si O Si O Si O O O Si O Si Si O Si Si O O O O Si O O O O O Si O O O O O Si Si Si Si O O O O O O O O Si O O Si Si Si O O Si O Si O Hf O O O Hf Hf Hf O O O Hf Hf O O O Hf Hf O O Hf O O O O Hf O O Hf Hf Hf O O O O O O Hf O Hf O O O O O Hf O Hf Hf O Hf O Hf O O O O O O Hf O Hf O O O O O Hf Hf O O O O O O O Tc Ti Ti O O O O O O O Tc O O Ti Ti Ti O O O O Ti O O O", "tags": "101011110110010110111010100010111101110000100001001010100100000101101100222222211122122112121111122112221122211121212121212121212211221212111211111111111111111111111111111", "positions_angstrom": [[6.761, 1.769, 11.367], [9.276, 6.598, 8.917], [1.007, 10.003, 9.764], [2.996, 5.014, 5.2], [8.888, 2.912, 10.194], [4.86, 6.52, 12.299], [9.777, 4.72, 14.142], [0.141, 9.854, 12.256], [1.563, 6.036, 6.931], [8.915, 6.449, 10.478], [10.466, 0.133, 10.867], [9.256, 2.443, 7.484], [2.486, 1.594, 8.924], [7.895, 3.09, 16.536], [8.118, 1.306, 7.373], [8.887, 0.266, 10.534], [5.303, 3.806, 12.207], [5.619, 5.34, 8.471], [2.429, 2.798, 12.556], [2.5, 0.205, 9.779], [9.156, 3.28, 13.789], [3.418, 9.474, 7.454], [2.141, 0.458, 13.748], [8.483, 7.932, 8.398], [4.587, 1.403, 12.948], [4.455, 5.193, 5.903], [5.246, 6.572, 5.54], [1.819, 4.564, 6.267], [4.582, 0.461, 17.333], [4.248, 5.209, 7.56], [3.015, 1.292, 12.656], [0.016, 3.076, 10.25], [0.886, 4.419, 13.978], [9.497, 5.908, 13.072], [0.328, 7.123, 8.863], [2.462, 5.424, 12.169], [8.28, 8.903, 13.974], [0.46, 4.161, 11.339], [0.644, 3.569, 8.771], [4.739, 2.2, 7.617], [10.146, 8.079, 6.489], [4.772, 8.794, 6.878], [8.451, 6.566, 12.033], [6.522, 4.073, 7.952], [7.016, 1.912, 6.339], [3.622, 9.763, 9.056], [6.17, 6.789, 7.998], [3.269, 0.517, 16.445], [5.922, 2.996, 6.861], [5.887, 7.631, 6.625], [7.925, 1.572, 10.277], [8.675, 8.676, 6.973], [2.949, 0.445, 11.285], [8.685, 10.321, 7.022], [0.522, 1.673, 10.867], [0.257, 4.085, 6.164], [2.465, 3.141, 6.788], [1.359, 9.274, 15.6], [2.119, 8.528, 7.307], [7.323, 1.287, 8.788], [10.026, 3.853, 7.618], [3.101, 0.407, 6.721], [5.366, 3.873, 5.601], [5.683, 5.268, 11.653], [0.922, 7.451, 7.37], [5.883, 2.332, 12.654], [7.187, 5.575, 12.08], [9.201, 5.213, 8.018], [1.556, 4.137, 12.526], [5.436, 5.298, 10.048], [3.167, 1.871, 7.469], [7.318, 8.254, 6.135], [9.83, 2.459, 23.271], [8.475, 9.463, 24.731], [3.224, 5.959, 24.741], [8.474, 5.959, 24.732], [9.842, 5.958, 23.264], [7.173, 4.207, 24.37], [9.842, 9.46, 23.262], [9.563, 5.925, 21.116], [4.085, 0.262, 18.956], [6.967, 5.962, 20.848], [1.928, 7.709, 24.371], [7.18, 7.71, 24.362], [1.842, 5.985, 20.858], [8.416, 0.723, 22.781], [6.025, 2.461, 24.799], [1.26, 0.467, 16.668], [8.15, 7.691, 20.694], [3.166, 4.202, 22.79], [4.236, 4.273, 19.18], [1.92, 0.711, 24.378], [0.266, 9.517, 17.716], [4.335, 7.682, 19.293], [7.204, 2.549, 20.811], [6.661, 0.67, 19.316], [5.608, 9.36, 19.495], [0.772, 2.459, 24.8], [5.695, 4.207, 22.986], [5.658, 2.558, 19.302], [2.862, 4.215, 20.665], [4.59, 5.96, 23.268], [0.446, 4.207, 22.988], [6.034, 5.964, 24.791], [1.709, 9.626, 20.836], [1.791, 2.376, 20.898], [3.179, 7.712, 22.786], [5.694, 0.713, 22.986], [4.578, 2.461, 23.277], [6.696, 2.344, 14.008], [2.952, 0.699, 20.616], [4.334, 5.935, 21.141], [6.036, 9.458, 24.792], [6.818, 7.752, 18.99], [5.705, 7.711, 22.974], [2.422, 8.239, 13.038], [7.173, 0.712, 24.37], [5.58, 9.598, 17.298], [4.59, 9.461, 23.27], [8.417, 1.862, 14.903], [3.216, 2.462, 24.759], [2.914, 7.751, 20.703], [8.417, 4.2, 22.782], [8.193, 4.338, 20.533], [0.783, 5.963, 24.795], [4.293, 9.507, 21.156], [3.224, 9.462, 24.742], [4.363, 2.344, 20.978], [0.446, 0.714, 22.987], [3.165, 0.723, 22.792], [5.497, 5.953, 19.419], [9.574, 7.781, 19.325], [1.922, 4.206, 24.377], [8.467, 2.461, 24.75], [10.269, 1.284, 15.742], [0.457, 7.71, 22.978], [6.745, 4.237, 18.959], [8.43, 7.712, 22.777], [8.102, 0.661, 20.706], [0.347, 6.07, 19.349], [7.027, 9.385, 20.997], [0.782, 9.457, 24.794], [9.721, 2.776, 20.918], [9.252, 5.204, 15.622], [3.492, 5.794, 14.798], [6.732, 6.094, 16.946], [8.171, 0.007, 14.04], [0.355, 2.313, 19.455], [3.292, 6.646, 13.128], [10.479, 8.066, 16.332], [8.147, 8.091, 12.535], [9.52, 9.388, 21.174], [1.87, 4.288, 16.568], [7.084, 8.275, 14.947], [1.491, 7.832, 19.294], [8.698, 8.127, 16.909], [0.555, 6.544, 17.33], [2.231, 5.857, 16.106], [5.295, 1.903, 17.444], [1.14, 6.832, 15.087], [6.969, 7.935, 16.732], [8.142, 4.749, 17.042], [0.236, 9.249, 19.602], [1.207, 4.14, 19.388], [9.809, 0.667, 19.575], [10.293, 2.768, 17.962], [9.803, 8.534, 14.532], [1.186, 9.374, 13.69], [1.659, 1.108, 18.795], [9.109, 4.97, 18.728], [3.177, 6.592, 17.299]]}, "structure_after_r2SCAN": {"cell_angstrom": [10.5, 10.5, 30.0], "elements": "O Si O O O O Si O O O Si O O O Si O O Si O Si O Si O O O Si O Si Si O Si Si O O O O Si O O O O O Si O O O O O Si Si Si Si O O O O O O O O Si O O Si Si Si O O Si O Si O Hf O O O Hf Hf Hf O O O Hf Hf O O O Hf Hf O O Hf O O O O Hf O O Hf Hf Hf O O O O O O Hf O Hf O O O O O Hf O Hf Hf O Hf O Hf O O O O O O Hf O Hf O O O O O Hf Hf O O O O O O O Tc Ti Ti O O O O O O O Tc O O Ti Ti Ti O O O O Ti O O O", "tags": "101011110110010110111010100010111101110000100001001010100100000101101100222222211122122112121111122112221122211121212121212121212211221212111211111111111111111111111111111", "positions_angstrom": [[6.851, 1.756, 11.374], [9.276, 6.598, 8.917], [1.06, 10.01, 9.779], [2.996, 5.014, 5.2], [8.912, 2.934, 10.2], [4.888, 6.534, 12.35], [10.058, 4.652, 14.024], [0.209, 10.047, 12.259], [1.563, 6.036, 6.931], [8.955, 6.331, 10.45], [10.511, 0.201, 10.812], [9.256, 2.443, 7.484], [2.486, 1.594, 8.924], [8.54, 2.951, 16.494], [8.118, 1.306, 7.373], [8.944, 0.286, 10.472], [5.542, 3.845, 12.311], [5.619, 5.34, 8.471], [2.653, 2.871, 12.359], [2.547, 0.222, 9.792], [9.471, 3.197, 13.701], [3.418, 9.474, 7.454], [2.369, 0.629, 13.821], [8.483, 7.932, 8.398], [4.766, 1.461, 12.978], [4.455, 5.193, 5.903], [5.246, 6.572, 5.54], [1.819, 4.564, 6.267], [5.378, 0.36, 17.067], [4.248, 5.209, 7.56], [3.212, 1.384, 12.626], [0.035, 3.11, 10.233], [1.168, 4.43, 13.861], [9.649, 5.84, 13.015], [0.328, 7.123, 8.863], [2.563, 5.499, 11.956], [8.797, 8.805, 13.87], [0.523, 4.186, 11.308], [0.644, 3.569, 8.771], [4.739, 2.2, 7.617], [10.146, 8.079, 6.489], [4.772, 8.794, 6.878], [8.606, 6.537, 12.003], [6.522, 4.073, 7.952], [7.016, 1.912, 6.339], [3.622, 9.763, 9.056], [6.17, 6.789, 7.998], [4.035, 0.353, 16.228], [5.922, 2.996, 6.861], [5.887, 7.631, 6.625], [7.967, 1.584, 10.246], [8.675, 8.676, 6.973], [3.014, 0.455, 11.317], [8.685, 10.321, 7.022], [0.575, 1.721, 10.836], [0.257, 4.085, 6.164], [2.465, 3.141, 6.788], [2.0, 9.163, 15.228], [2.119, 8.528, 7.307], [7.323, 1.287, 8.788], [10.026, 3.853, 7.618], [3.101, 0.407, 6.721], [5.366, 3.873, 5.601], [5.772, 5.322, 11.697], [0.922, 7.451, 7.37], [6.1, 2.352, 12.706], [7.242, 5.732, 12.17], [9.201, 5.213, 8.018], [1.738, 4.176, 12.361], [5.518, 5.3, 10.081], [3.167, 1.871, 7.469], [7.318, 8.254, 6.135], [10.754, 2.362, 22.986], [9.4, 9.366, 24.446], [4.149, 5.862, 24.456], [9.399, 5.861, 24.448], [10.767, 5.861, 22.979], [8.098, 4.109, 24.085], [10.767, 9.363, 22.977], [10.466, 5.83, 20.847], [4.965, 0.258, 18.732], [7.851, 5.9, 20.517], [2.852, 7.611, 24.086], [8.104, 7.612, 24.077], [2.714, 5.859, 20.57], [9.341, 0.626, 22.496], [6.95, 2.364, 24.514], [1.974, 0.438, 16.107], [9.05, 7.628, 20.422], [4.091, 4.104, 22.505], [5.135, 4.134, 18.928], [2.845, 0.614, 24.093], [1.152, 9.437, 17.387], [5.234, 7.594, 18.981], [8.114, 2.423, 20.553], [7.61, 0.564, 19.006], [6.498, 9.313, 19.26], [1.697, 2.362, 24.515], [6.62, 4.11, 22.701], [6.539, 2.404, 19.028], [3.781, 4.12, 20.4], [5.515, 5.862, 22.983], [1.371, 4.109, 22.703], [6.959, 5.867, 24.506], [2.617, 9.548, 20.444], [2.709, 2.272, 20.602], [4.104, 7.614, 22.502], [6.619, 0.616, 22.701], [5.503, 2.363, 22.992], [7.021, 2.225, 14.0], [3.852, 0.61, 20.401], [5.198, 5.842, 20.846], [6.96, 9.36, 24.507], [7.742, 7.777, 18.758], [6.63, 7.614, 22.689], [2.556, 8.304, 12.604], [8.098, 0.615, 24.085], [6.392, 9.51, 17.08], [5.514, 9.364, 22.985], [8.813, 1.755, 14.829], [4.141, 2.365, 24.474], [3.822, 7.627, 20.392], [9.342, 4.103, 22.497], [9.051, 4.247, 20.312], [1.708, 5.866, 24.51], [5.182, 9.398, 20.885], [4.148, 9.365, 24.457], [5.292, 2.239, 20.738], [1.371, 0.616, 22.702], [4.09, 0.626, 22.507], [6.384, 5.848, 19.053], [10.467, 7.669, 19.023], [2.846, 4.109, 24.092], [9.391, 2.364, 24.465], [10.73, 1.162, 15.592], [1.382, 7.613, 22.693], [7.622, 4.093, 18.744], [9.354, 7.614, 22.492], [9.034, 0.561, 20.422], [1.214, 5.976, 19.095], [7.926, 9.329, 20.77], [1.707, 9.359, 24.509], [10.644, 2.678, 20.602], [9.714, 5.172, 15.534], [3.885, 5.338, 14.511], [7.334, 5.987, 17.017], [8.593, -0.128, 14.094], [1.266, 2.264, 19.114], [3.262, 6.661, 13.084], [11.283, 7.912, 15.995], [8.545, 8.112, 12.413], [10.44, 9.286, 20.871], [2.466, 3.867, 16.299], [7.722, 8.035, 14.865], [2.387, 7.683, 18.971], [9.519, 7.922, 16.68], [1.383, 6.307, 16.991], [2.891, 5.463, 15.962], [6.124, 1.786, 17.156], [2.048, 6.795, 14.806], [7.762, 7.813, 16.641], [8.782, 4.606, 17.003], [1.135, 9.141, 19.232], [2.089, 4.017, 19.064], [10.761, 0.583, 19.315], [10.969, 2.716, 17.722], [10.387, 8.415, 14.291], [1.462, 9.424, 13.401], [2.464, 1.155, 18.357], [9.954, 4.879, 18.524], [4.009, 5.972, 17.126]]}, "run_times": ["melt and quench of 2 cells with the learned potential PET-MAD, 64 runs (171 atoms): 2,274 to 5,690 s each on 4 vCPUs (AMD EPYC, Intel Xeon).", "r²SCAN relaxation, 128 runs (171 atoms): 137 to 883 s each on 16 vCPUs (AMD EPYC, Intel Xeon).", "HSE06 single point, 3 runs (171 atoms): 1,009 to 1,162 s each on 16 vCPUs (AMD EPYC)."]}